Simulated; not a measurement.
{"formula": "CaZrO3", "space_group": "Cmcm", "property": "refractive index and optical absorption", "method": {"name": "r²SCAN by independent particles, moved to HSE06's gap, without excitons, local fields, phonons or spin–orbit coupling", "program": "dft", "known_error": "In our tests on 54 crystals with direct gaps over 1.2 eV, it missed the refractive index measured below the gap by 3% on average, while Abbe numbers were about a quarter too high, and absorption near the edge was often only half the measured."}, "notes": ["Coordinates of k are in the reciprocal axes of the conventional cell.", "The remaining notes are on the crystal's structure and ground state.", "The gap in r²SCAN is typically 20 to 30% too narrow, by our tests."], "structure": {"cell": {"a": 3.175, "b": 10.395, "c": 7.657}, "sites": [["Ca", "4c", 0, 0.2601, 0.25], ["Zr", "4a", 0, 0, 0], ["O", "4c", 0, 0.9196, 0.25], ["O", "8f", 0, 0.372, 0.5605]], "relaxed_in": "r²SCAN", "starting_structure": "a calculated one from the Open Quantum Materials Database"}, "values": {"refractive_index_at_long_wavelengths": 2.0, "electronic_permittivity": 3.99, "refractive_index_at_589_nm": 2.03, "refractive_index_at_589_nm_by_polarisation": {"along a": 2.1, "along b": 2.0, "along c": 2.0}, "birefringence_at_long_wavelengths": 0.096, "birefringence_at_589_nm": 0.104, "abbe_number": 38, "onset_of_direct_absorption_at_1_per_μm_eV": 5.27, "onset_above_band_gap_eV": 0.72, "onset_of_direct_absorption_at_10_per_μm_eV": 5.61, "direct_absorption_at_589_nm_per_μm": 0, "efficiency_of_an_ideal_solar_cell_0.5_μm_thick_by_direct_absorption_percent": 0.0}, "measured": ["Measured on CaZrO3 (orthorhombic perovskite, Pnma): refractive index 2.05 (at 589 nm, least principal value).", "Measured on CaZrO3 (orthorhombic perovskite, Pnma): refractive index 2.06 (at 589 nm, greatest principal value)."], "ground_state": {"method": "r²SCAN", "program": "dft", "energy_above_hull_meV_per_atom": 57, "magnetic_order": "none"}, "notes_on_the_results": {"notes": ["Every transition is moved up by 1.05 eV, which makes the least direct gap 4.74 eV, as in HSE06. The band gap in HSE06 is 4.55 eV, and without phonons nothing is absorbed between the two.", "The transition across r²SCAN's least direct gap, at the zone-boundary point k = (0, 1, 0), is weak: its Kane energy 2|p|²/m is 0.03 eV, as a mean over polarisations (0.00 along a, 0.00 along b and 0.09 along c). The first transition at that point whose mean Kane energy is 1 eV or more lies 0.81 eV higher.", "Direct absorption that is under 1 per μm, but can still matter in a thick piece, begins at the least direct gap of 4.74 eV.", "Some polarisation reaches 1 per μm at 5.19 eV, and at 5.32 eV all of them do, a spread of 0.13 eV. By axis, it is first reached at 5.27 eV along a, 5.19 eV along b and 5.32 eV along c.", "Up to 12 eV, the mean ε₂, smoothed by 0.1 eV, has peaks of 5.7 at 7.2 eV and 6.8 at 9.6 eV.", "The onsets share the error of HSE06's gap. In our tests on crystals other than halides to which it gave 4 to 6 eV, HSE06 missed 14 measured band gaps by 0.4 eV on average, nearly always too narrow, and 28 edges of absorption by as much, either way.", "The remaining notes are on the crystal's structure and ground state.", "The crystal lies 57 meV per atom above another structure of this formula, a measured one (COD 1532747) in space group Pnma."]}, "run_times": {"this_property": ["HSE06 single point with band energies (10 atoms, 48 k-points, bands at 1 k-point): 7 s on 16 vCPUs (Intel Xeon).", "r²SCAN single point with independent-particle optics (10 atoms, 144 k-points, 89 bands, k·p interpolation between the k-points): 57 s on 4 vCPUs (Intel Xeon).", "r²SCAN single point with independent-particle optics (10 atoms, 144 k-points, 1 k-point for the optics, 38 empty bands): 28 s on 4 vCPUs (Intel Xeon).", "Together these used 7.5 vCPU-minutes."]}}